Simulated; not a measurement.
{"property": "adsorption energy", "adsorbate": "acetone", "adsorbate_name": "acetone", "adsorbate_formula": "C3H6O", "surface": "bare monoclinic WO₃(001)", "series": ["Adsorption of aldehydes and ketones on bare monoclinic WO₃(001), changing the groups on the carbonyl", "Adsorption of acetone on bare oxides, changing the oxide"], "definition": "The energy of the slab with one adsorbate, less those of the relaxed clean slab and the free adsorbate, so that a negative one means binding. It has no zero-point, thermal or spin–orbit term.", "method": "Plane-wave PAW DFT, with a dipole correction and Gaussian smearing of 0.01 eV, extrapolated to none. r²SCAN+rVV10 relaxed the slabs at a cutoff of 570 eV with a shifted 2×2 mesh. rev-vdW-DF2, RPBE-D3, HSE06-D3 and ωB97M-V are self-consistent single points on those structures, at 510 eV (570 for ωB97M-V). D3 is the dftd3 library's, with zero damping for RPBE and Becke–Johnson damping for HSE06. The free adsorbate is in a box, at Γ, relaxed from a conformer that the learned potential OrbMol chose. The DFT code's cutoffs are the middle of a smooth edge, and its single points have its search for lower electronic states. The slab's runs have no spin, and that with the adsorbate was tested for a magnetic state.", "slab": "The slab was cut from the bulk crystal, with 4 layers of octahedra, of which the lowest 2 are held. Half of the outer W keep their upright O. Its back is bare and relaxed. Its cell has 96 O and 32 W, and one adsorbate on one side, which is 0.92 per nm².", "search": "The learned potential PET-MAD with D3 and another learned potential proposed poses from 240 starts and 48 further moves. DFT took a few steps in 10 trials, and went on to relax 4. The search was for the whole molecule, and didn't look for its reactions, whose products may lie much lower. Starts were put in contact, so a barrier may lie between the gas and a structure here.", "known_errors": "Against 25 measured energies of small molecules on bare MgO, TiO₂ and ZnO, r²SCAN+rVV10 passed our check. It missed them by 0.12 eV on average (20% of their mean), always binding too strongly, and changes between like cases by 0.08 eV (23%). The other methods' errors in the energies were 9% in rev-vdW-DF2, 17% in RPBE-D3, 24% in HSE06-D3 and 19% in ωB97M-V. In 76 adsorptions of molecules on silicon and, less often, its oxide and nitride, mostly weak ones, the mean differences from our values corrected to CCSD(T) were 8% (0.05 eV) for r²SCAN+rVV10, 10% for rev-vdW-DF2, 12% for ωB97M-V, 15% for RPBE-D3 and 17% for HSE06-D3. In 70 random cases, two searches that were at least as thorough as this one differed by over 0.05 eV in five (by up to 1.2 eV, or about 50%), and in a sixth only one of them found a minimum with the molecule whole. So a lower structure is missed in a few per cent or more. In 25 cases, 1.3 to 2 times the area moved the energy by 0.02 eV on average (1%), and 0.19 at most. In 27 cases on nine crystalline faces, a slab half as thick again moved it by 0.01 eV on average (1%) and 0.08 at most, but on rutile TiO₂(110) the thickness moved it by up to 0.3 eV (12%).", "notes": ["The crystal's relaxed lattice is up to 2.5% from the measured one (Acta Cryst. B 25, 1420), and the slab's W planes lie 3 to 4% further apart than in that relaxed crystal."], "adsorption_energy_eV": {"r²SCAN+rVV10": -1.4, "rev-vdW-DF2": -1.18, "RPBE-D3": -0.89, "HSE06-D3": -1.19, "ωB97M-V": -1.38}, "agreement": "The 5 functionals agree on the sign. They span 0.51 eV, or 36% of r²SCAN+rVV10's value.", "log10_of_the_desorption_rate_per_s": {"about": "Only an estimate, which takes the binding energy for the barrier. Its prefactor of 1e16 per second is assumed, and could be off by two or three powers of ten. Each 0.1 eV of error in the energy is about another, and r²SCAN+rVV10 mostly binds too strongly, so the true rate is probably higher, and may lie outside the range. A reaction may come first.", "150 °C": {"r²SCAN+rVV10": -1, "range_over_the_functionals": [-1, 5]}, "300 °C": {"r²SCAN+rVV10": 4, "range_over_the_functionals": [4, 8]}}, "in_r²SCAN+rVV10": {"geometry": {"about": "A bond here is a distance within 0.4 Å of the sum of two covalent radii, or 0.3 Å with H.", "binding": "Its O is bonded to 1 W of the surface.", "bonds_to_the_surface": {"adsorbate O (which had bonds to 1 C) to surface W (which had bonds to 5 O)": {"ang": [2.24], "bond_index_ICOBI": [0.27]}}, "height_of_its_lowest_O_over_the_outermost_O_ang": -0.16, "its_most_changed_bonds_free_and_adsorbed_ang": {"C–C": [[1.509, 1.484], [1.509, 1.49]], "C–O": [[1.21, 1.231]]}, "largest_move_in_the_slab_but_for_H_ang": {"O": 0.18}, "shortest_distance_to_its_periodic_images_ang": 6.84}, "parts_of_the_energy_eV": {"straining_the_slab": 0.24, "straining_the_adsorbate": 0.07, "joining_the_two_in_those_shapes": -1.71}, "rVV10's_term_within_the_whole_eV": -0.34, "bader_charges_e": {"net_on_the_adsorbate's_atoms": 0.1, "at_its_closest_bonds_before_and_after": {"adsorbate O (which had bonds to 1 C)": [-1.19, -1.23], "surface W (which had bonds to 5 O)": [3.13, 3.18]}}, "dipole_of_the_free_adsorbate_debye": 3.07, "shift_of_the_vacuum_level_on_adsorption_eV": -1.3, "structure": {"about": "In Å, from the slab's nearest atom, with z along the outward normal.", "cell_ang": [[10.416, 0.0, 0.0], [-0.042, 10.416, 0.0], [0.0, 0.0, 37.0]], "adsorbate": ["C -0.15 -1.42 3.54", "C -0.10 0.05 3.30", "C -0.18 0.98 4.46", "O -0.01 0.54 2.17", "H 0.72 -1.69 4.15", "H -1.03 -1.65 4.14", "H -0.15 -1.99 2.62", "H -1.21 1.37 4.47", "H 0.48 1.82 4.29", "H 0.02 0.49 5.40"], "nearest_atoms_of_the_slab": ["W 0.00 0.00 0.00", "O 1.09 -1.42 0.53", "O -1.24 1.48 0.04", "O 1.41 1.20 0.05", "O -1.52 -1.08 0.56", "O 2.19 2.59 2.34", "O -2.61 2.21 2.30", "O -2.97 -2.55 2.35", "O 2.52 -2.91 2.35", "O -1.21 -3.74 0.60", "W -2.71 -2.49 0.67", "W 2.62 -2.60 0.69", "O 1.35 -4.02 0.11", "W 2.48 2.70 0.68", "W -2.60 2.60 0.66"]}}, "orbital_levels_from_the_vacuum_eV": {"about": "A thin slab's edges differ from a thick crystal's, and may be those of either face. An empty level within 1.2 eV of the vacuum is left out.", "r²SCAN+rVV10": {"clean_slab_over_the_whole_zone": {"highest_filled": -8.24, "lowest_empty": -6.9}, "free_adsorbate": {"highest_filled": -5.9, "lowest_empty": -1.28}, "clean_slab_on_the_mesh": {"highest_filled": -8.37, "lowest_empty": -6.31}, "with_the_adsorbate_on_the_mesh": {"highest_filled": -7.07, "lowest_empty": -5.01, "shares_of_those_on_the_adsorbate": [0.0, 0.0]}}, "HSE06": {"clean_slab_over_the_whole_zone": {"highest_filled": -8.99, "lowest_empty": -6.78}, "free_adsorbate": {"highest_filled": -6.85}, "clean_slab_on_the_mesh": {"highest_filled": -9.12, "lowest_empty": -6.17}, "with_the_adsorbate_on_the_mesh": {"highest_filled": -7.82, "lowest_empty": -4.86, "shares_of_those_on_the_adsorbate": [0.0, 0.0]}}}, "runs_below": "They are those on the slab with its adsorbate, and any that ran out of memory. The references' had like inputs, and are left out with their warnings. The first steps were stopped after six on purpose, which the DFT code can call a failure.", "run_times": ["relaxations with a learned potential, and not DFT (138 atoms): 43 s on one shared H100.", "search for poses with the learned potential PET-MAD-S 1.6.0 and D3 (138 atoms): 1,756 s on 16 vCPUs (AMD EPYC).", "r²SCAN+rVV10 first steps from several poses in the DFT code, 3 runs (138 atoms): 1,083 to 1,766 s each on 8 vCPUs (AMD EPYC, Intel Xeon).", "r²SCAN+rVV10 relaxation, 4 runs (138 atoms): 934 to 1,809 s each on 8 vCPUs (AMD EPYC, Intel Xeon).", "r²SCAN+rVV10 single point, 2 runs (138 atoms): 475 to 680 s each on 16 vCPUs (AMD EPYC, Intel Xeon).", "rev-vdW-DF2 and RPBE single points (138 atoms): 194 s on 8 vCPUs (AMD EPYC).", "HSE06 single point (138 atoms): 1,127 s on 16 vCPUs (AMD EPYC).", "run in the DFT code that needed more memory: 3,746 s on 16 vCPUs (Intel Xeon).", "ωB97M-V single point (138 atoms): 2,494 s on 32 vCPUs (AMD EPYC)."]}